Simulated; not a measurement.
{"formula": "YTi0.25Mn0.75O3", "space_group": "Pnma", "property": "random alloy", "of": {"alloy": "YTi1-xMnxO3", "x": 0.75}, "method": {"name": "r²SCAN+U (U = 1.7 eV on Mn and 1.4 eV on Ti) on a special quasirandom cell of 80 atoms, at 0 K and without the entropy of mixing; the gap is HSE06's without spin–orbit coupling, from that cell's highest filled level to its lowest empty one", "program": "The DFT code, and icet 4.0 for the arrangement", "known_error": "In our tests on 44 magnetic insulators of 3d metals, HSE06 missed the measured gap, mostly an edge of absorption, by 0.7 eV on average, and was usually too wide."}, "notes": ["The gap is that of one small arrangement, whose outermost levels may lie on a few atoms, so it can differ in a larger cell.", "In our tests two codes' mixing energies differed by up to 1.3 meV per atom, which here would be 0.03 eV in the interaction parameter.", "HSE06 can hold up the moments of an open d shell, and open a false gap in a compound that is really a metal, or make a real gap far too wide.", "r²SCAN+U can choose the wrong magnetic order for an end member, or give one to a crystal that really has none.", "The cell holds only 4 Ti atoms, so it is a rough stand-in for a random alloy.", "The distances are means over each shared site's 6 nearest atoms.", "The formation energy is relative to hcp Y (ferromagnetic in r²SCAN, unlike the real metal; the moments lower that metal by about 40 meV per Y atom), Mn's fitted energy, Ti's fitted energy and O₂'s fitted energy."], "caution": "Some of these results are doubtful; see the notes after them.", "structure": {"cell": {"a": 5.686, "b": 7.636, "c": 5.31}, "sites": [["Y", "4c", 0.072, 0.25, 0.4812], [{"Ti": 0.25, "Mn": 0.75}, "4a", 0, 0, 0], ["O", "4c", 0.4549, 0.25, 0.6173], ["O", "8d", 0.1908, 0.5595, 0.6915]], "relaxed_in": "r²SCAN+U", "starting_structure": "one between the relaxed YTiO3 and YMnO3, both begun in the structure of YTiO3, which is a measured one from the Crystallography Open Database"}, "values": {"band_gap_eV": 1.77, "mixing_energy_meV_per_atom": -40.1, "interaction_parameter_eV_per_shared_site": -1.069, "formation_energy_eV_per_atom": -3.219, "net_spin_moment_μB_per_atom": 0.65, "mean_sizes_of_spin_moments_in_atomic_spheres_μB": {"Mn": 3.64, "Ti": 0.06}, "density_g_per_cm3": 5.48, "volume_Å3_per_atom": 11.53, "volume_above_vegards_law_percent": 0.8, "mean_nearest_neighbour_distances_Å": {"Ti–O": 1.97, "Mn–O": 2.06}}, "ground_state": {"method": "r²SCAN+U", "program": "dft", "energy_above_hull_meV_per_atom": 15}, "notes_on_the_results": {"notes": ["Among measured and predicted phases the hull is of YMnO3 (P6_3cm), Y2TiO5 (Pnma) and MnO (Fm-3m), and lies 55 meV per atom below the end members in this structure, from which the mixing energy is taken.", "The cell's spins were started in the ferromagnetic order that was found for YMnO3, but any on Ti as they lie in YTiO3, with its ions' orbitals filled as in the end members. No other start was tried, so a lower state may exist, and a real alloy's spins may be disordered. The mixing energy is taken from each end member's own lowest state, which for YTiO3 is ferromagnetic.", "A U can give moments to a compound with one d electron that really has none, as it does the metal SrVO₃, and VO₂, whose ions really pair. An end member here has similarly small moments, so the alloy's values may share that doubt.", "The structure is the supercell's average, in YTiO3's symmetry, and the atoms lie up to 0.20 Å from its sites. A learned potential took the relaxation's first steps, and DFT finished it."]}, "run_times": {"this_property": ["r²SCAN+U single point, 13 runs (spin-polarised): from 8 s (20 atoms, 36 k-points) to 36 s (20 atoms, 180 k-points) on 16 vCPUs, summing to 4.3 min.", "r²SCAN+U single point, 18 runs: from 7 s (20 atoms, 24 k-points, spin-polarised, light settings) to 7.1 min (40 atoms, 100 k-points, spin-polarised) on 4 vCPUs, summing to 15 min.", "r²SCAN+U search for the lowest filling of the orbitals, 4 runs (20 atoms, 18 k-points, spin-polarised, light settings): 13 to 68 s each on 4 vCPUs (Intel Xeon), summing to 2.0 min.", "r²SCAN+U relaxation (20 atoms, 90 k-points, spin-polarised, 8 steps): 5 s on one H100 GPU.", "r²SCAN+U single point with band energies, 2 runs (20 atoms, 200 k-points, spin-polarised): 33 s (bands at 15 k-points) and 73 s (bands at 72 k-points) on 4 vCPUs.", "r²SCAN+U single point with band energies (20 atoms, 200 k-points, bands at 10 k-points, spin-polarised): 16 s on 16 vCPUs (Intel Xeon).", "The learned potential PET-OMat, first guess at the structure, which DFT may not use (20 atoms): 9 s on 4 vCPUs (AMD EPYC).", "r²SCAN+U single point, 8 runs (20 atoms, spin-polarised): from 13 s (24 k-points, light settings) to 58 s (96 k-points, light settings) on 4 vCPUs (Intel Xeon), summing to 5.2 min.", "r²SCAN+U single point, 24 runs (spin-polarised): from 10 s (20 atoms, 90 k-points, light settings) to 6.3 min (80 atoms, 48 k-points) on 16 vCPUs, summing to 20 min.", "r²SCAN+U relaxation, 5 runs (spin-polarised): from 33 s (20 atoms, 90 k-points, 6 steps) to 9.8 min (80 atoms, 3×3×3 k-mesh, 6 steps) on 16 vCPUs (Intel Xeon), summing to 14 min.", "r²SCAN+U single point with band energies, 6 runs (spin-polarised): from 19 s (20 atoms, 192 k-points, bands at 7 k-points) to 13 min (80 atoms, 48 k-points, bands at 60 k-points) on 16 vCPUs (Intel Xeon), summing to 34 min.", "The learned potential PET-OMat, relaxations of the shaken end members, with the choice of their supercell (80 atoms): 38 s on 4 vCPUs (AMD EPYC).", "icet and the learned potential PET-OMat, search for a special quasirandom structure, and its relaxation to start DFT from (80 atoms): 62 s on 4 vCPUs (AMD EPYC).", "r²SCAN+U relaxation, unconverged (80 atoms, 3×3×3 k-mesh, spin-polarised, 6 steps): 34 min on 16 vCPUs (Intel Xeon).", "HSE06 single point with band energies (80 atoms, 8 k-points, bands at 3 k-points, spin-polarised): 7.5 min on 32 vCPUs (Intel Xeon).", "Together these used 34 vCPU-hours and 5 s of an H100.", "Its runs, timed or not, include those on its pure end members."]}}